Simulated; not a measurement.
{"formula": "Ca3Au9Zn2", "space_group": "Immm", "property": "relaxed structure and formation energy", "method": {"name": "r²SCAN", "program": "dft", "known_error": "On alloys and other crystals with few anions or none in our tests, it missed measured formation enthalpies by 0.05 eV per atom and volumes by 1.5% on average. Its competing phases and elements may have used any of our builds. Put on one zero, their energies agreed within 0.13 meV per atom in nine of ten, but about one magnetic run in fifty ended in another state."}, "notes": ["A learned potential took the relaxation's first steps, and DFT finished it. No distortion of lower symmetry was looked for, except any that an order of spins or orbitals brings, so the crystal may be unstable against one.", "The values with spin–orbit coupling rest on a further run, with no atom moved. All the others leave it out.", "The hull is built from a list of measured and predicted phases of these elements, in the same method. Most of those were relaxed by a learned potential and then loosely by DFT, which in a few left the potential's cell as it was.", "In our tests the cohesive energies of 22 transition metals missed by 0.4 eV per atom on average, and a compound carries its elements' errors in proportion.", "The states at the Fermi level are averaged over about 0.1 eV.", "A label such as Ca1 counts that element's sites, in the structure's order.", "The formation energy is relative to fcc Ca, fcc Au and hcp Zn.", "Our list of phases has no other structure of this formula, so none was compared."], "values": {"formation_energy_eV_per_atom": -0.554, "energy_above_hull_meV_per_atom": 39, "cohesive_energy_eV_per_atom": 3.41, "band_gap_eV": 0.0, "states_at_fermi_level_per_eV_per_atom": 0.34, "unenhanced_sommerfeld_coefficient_mJ_per_K2_per_mol_of_atoms": 0.8, "density_g_per_cm3": 11.65, "volume_Å3_per_atom": 20.6, "magnetic_order": "none", "formation_energy_with_spin_orbit_eV_per_atom": -0.559, "band_gap_with_spin_orbit_eV": 0.0, "states_at_fermi_level_with_spin_orbit_per_eV_per_atom": 0.34, "dimensions_of_bonding": 3, "is_polar": false, "nearest_neighbours_Å": {"Au–Zn": 2.66, "Au–Au": 2.7, "Ca–Au": 3.12}, "neighbours": {"Ca1": "12 Au (8 at 3.24 and 4 at 3.51 Å) and 4 Zn at 3.68 Å", "Ca2": "10 Au (4 at 3.12, 4 at 3.16 and 2 at 3.31 Å) and 2 Zn at 3.41 Å", "Au1": "4 Au at 2.74 Å, 4 Zn at 3.09 Å and 4 Ca at 3.31 Å [distorted cuboctahedron]", "Au2": "2 Zn at 2.68 Å, 4 Au (1 at 2.74, 2 at 2.77 and 1 at 2.89 Å) and 3 Ca (2 at 3.16 and 1 at 3.51 Å) [1 more Au at 3.31 Å]", "Au3": "1 Zn at 2.66 Å, 4 Au (1 at 2.70, 2 at 2.77 and 1 at 2.89 Å) and 4 Ca (2 at 3.12 and 2 at 3.24 Å)", "Zn": "8 Au (2 at 2.66, 4 at 2.68 and 2 at 3.09 Å) and 4 Ca (2 at 3.41 and 2 at 3.68 Å)"}, "shortest_distances_of_other_pairs_Å": {"Ca–Ca": 3.93}, "lowest_mixture_of_other_formulas": [{"formula": "Ca2Au9Zn3", "space_group": "C2/c", "share_of_atoms": 0.556, "formation_energy_eV_per_atom": -0.488, "structure_is_from": "Alexandria"}, {"formula": "CaAu2", "space_group": "Imma", "share_of_atoms": 0.357, "formation_energy_eV_per_atom": -0.763, "structure_is_from": "the Materials Project"}, {"formula": "Ca2Au6Zn3", "space_group": "R-3c", "share_of_atoms": 0.087, "formation_energy_eV_per_atom": -0.567, "structure_is_by_analogy": true}], "energy_above_that_mixture_meV_per_atom": 39}, "structure": {"cell": {"a": 4.206, "b": 10.569, "c": 12.974}, "sites": [["Ca", "2a", 0, 0, 0], ["Ca", "4i", 0, 0, 0.3032], ["Au", "2d", 0.5, 0, 0.5], ["Au", "8l", 0, 0.2933, 0.1276], ["Au", "8l", 0, 0.3724, 0.3405], ["Zn", "4h", 0, 0.2145, 0.5]], "relaxed_in": "r²SCAN", "before_relaxation": {"source": "a calculated one from the Alexandria database", "space_group": "Immm", "cell": {"a": 4.168, "b": 10.955, "c": 12.922}, "sites": [["Ca", "2a", 0, 0, 0], ["Ca", "4i", 0, 0, 0.2998], ["Au", "2d", 0.5, 0, 0.5], ["Au", "8l", 0, 0.2964, 0.1342], ["Au", "8l", 0, 0.3749, 0.3498], ["Zn", "4h", 0, 0.1956, 0.5]]}}, "notes_on_the_results": {"notes": ["No lower state came from starting with parallel spins."]}, "run_times": {"relaxation_and_ground_state": ["The learned potential PET-MAD, first guess at the structure, which DFT may not use (14 atoms): 16 s on 4 vCPUs (AMD EPYC).", "r²SCAN single point, 2 runs (14 atoms): 13 s (40 k-points, spin-polarised) and 33 s (135 k-points, light settings) on 4 vCPUs.", "r²SCAN single point, 3 runs (14 atoms): from 7 s to 14 s (both of those: 135 k-points, spin-polarised, light settings) on 16 vCPUs, summing to 35 s.", "r²SCAN relaxation, 2 runs (14 atoms): 15 s (135 k-points, 7 steps) and 18 s (288 k-points, 5 steps) on 16 vCPUs (AMD EPYC).", "r²SCAN single point with band energies (14 atoms, 160 k-points, bands at 135 k-points): 21 s on 16 vCPUs (AMD EPYC).", "r²SCAN single point with density of states (14 atoms, 81 k-points, 648-point k-mesh for the density of states): 26 s on 16 vCPUs (Intel Xeon).", "r²SCAN+SOC single point with density of states (14 atoms, 81 k-points, 648-point k-mesh for the density of states): 44 s on 16 vCPUs (AMD EPYC).", "Together these used 47 vCPU-minutes."]}}